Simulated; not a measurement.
{"formula": "YGaSi", "space_group": "Imma", "property": "Bader charges", "method": {"name": "r²SCAN, with Bader's analysis of the density", "program": "our DFT code", "known_error": "In our tests on over 100 crystals, our DFT code's and VASP's mean charges of an element differed by 0.01 e in the median, and by about 0.3 e at most, in perchlorates, where our DFT code's match a calculation with all the electrons."}, "notes": ["A Bader charge is not an oxidation state: in a salt it's usually smaller, and in an alloy it also counts how the atoms share the space.", "Our own script averages the atoms' charges, and gives any maximum of the density on a bond between two like atoms of a non-metal or metalloid to those atoms.", "Electrons between the atoms, as in an electride, count as an atom's unless the density has a maximum there."], "structure": {"cell": {"a": 4.164, "b": 8.121, "c": 6.995}, "sites": [["Y", "4a", 0, 0, 0], ["Ga", "4e", 0, 0.25, 0.3336], ["Si", "4e", 0, 0.25, 0.6718]], "relaxed_in": "r²SCAN", "starting_structure": "a calculated one from the Alexandria database"}, "values": {"mean_charges_e": {"Y": 1.6, "Ga": -0.73, "Si": -0.87}, "mean_basin_volumes_Å3": {"Y": 16.2, "Ga": 21.0, "Si": 21.9}}, "ground_state": {"method": "r²SCAN", "program": "our DFT code", "energy_above_hull_meV_per_atom": 27, "magnetic_order": "none"}, "notes_on_the_results": {"notes": ["The remaining notes are on the crystal's structure and ground state.", "The crystal lies 27 meV per atom above another structure of this formula, one from Alexandria in space group Imma too but with its atoms arranged differently."]}, "run_times": {"this_property": ["Our DFT code, r²SCAN single point with Bader charges (6 atoms, 768 k-points): 32 s on 4 vCPUs (Intel Xeon)."]}}